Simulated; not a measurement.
{"step": "(CH3)2NNH2* → CH3N(CH2)NH2* + H*", "covered_by": "C6H6*, 3 in the cell, or 1.7 a nm²", "abbreviations": {"C6H6": "benzene, C6H6"}, "face": "Mo(110)", "about": "Part of a network of reactions for the thermal atomic layer deposition of Mo on itself. The slab was cut from the crystal at rev-vdW-DF2's lattice (a = 3.149 Å), and is 6.7 Å thick, with its lowest 50% of atoms held. In rev-vdW-DF2's tests of this slab with Cl, CO and an adatom, a finer k-mesh than the energies' moved an energy of adsorption by up to 0.03 eV (1.5%), a wider cell (where the site was the same) by 0.02 eV (0.8%), and more held layers by 0.02 eV (0.9%), where the percentages are of those energies' mean size. ", "method": "Plane-wave PAW DFT in our DFT code. rev-vdW-DF2 made the structures and vibrations, from starts that learned potentials proposed, and r²SCAN+rVV10, optB88-vdW and RPBE are single points on those structures. optB88-vdW is close kin to rev-vdW-DF2, so their agreement shows little. RPBE has no dispersion, so it binds large fragments too weakly, to the slab and to each other. A star marks what is adsorbed. Energies are electronic, with no zero-point energy unless they say so. PET-MAD ran with D3 dispersion. The slab is Mo100, with its lowest 50 atoms held, in a cell of 1.75 nm² by 25 Å, with a dipole correction. Its k-mesh is 2×2 shifted for structures and 3×3 for energies, which are extrapolated from a Gaussian smearing of 0.2 eV. Each energy had a search for lower electronic states. rev-vdW-DF2's also tested for a magnet, and the other methods have spin only where it found one. In a bond or a structure the slab's atoms are marked (s) and the layer's (l), and z is from the slab's highest atom under the layer alone. Atoms count as bonded within 1.22 times the sum of their covalent radii plus 0.1 Å, and hollows of different stacking aren't told apart. Wavenumbers are with the slab held still, so by the reduced mass the stretch of a bond to one of its atoms is too low, by up to about half where that atom is much the lighter. The layer is held still too, so the stretch of a heavy atom's bond to one of its light atoms can be several times too low. The layer's copies are spectators, and whatever the equation names is added to them. Every structure has that same count, which stay whole on the slab but are arranged anew, and its energy is taken against the layer alone, as its own search arranged it, which needn't be the lowest way. What is added can squeeze the spectators into the rest of a small cell, which can cost more than on a wide face at this coverage. Only a metal atom that is added, bare or in a complex, may bond to spectators, and not if one of its ligands is their like. Any other bond to one counts as another species, and so as another step. Whether such a layer would form, or last at a process's temperature, isn't tested here. Each reactant and product is at its lowest found, in a cell of its own with the whole layer.", "the_layer_alone_in_rev-vdW-DF2": {"copies_by_their_bonds": {"C to 1 Mo (×3); C to 2 Mo (×2); C to 3 Mo": 3}}, "search": "The learned potential PET-MAD began 18 scans and 40 guesses with the bonds half made, tried tops in 112 further arrangements of the spectators, and refined the lowest. DFT tried 3 of its lowest paths, and a lower one may exist. Moves between sites, of the spectators too, are taken to be faster than the step.", "known_errors": ["Against 15 barriers of small molecules on Ru, Rh, Ir and NiAl, derived from measurements (three are those of functionals that match molecular beams, one of them RPBE), the mean absolute error was 0.41 eV (46% of the mean size) in rev-vdW-DF2, 0.50 (55%) in r²SCAN+rVV10, 0.35 (39%) in optB88-vdW and 0.16 (18%) in RPBE. On average rev-vdW-DF2 put the 7 from the gas 0.56 eV (77%) too low, the 5 splittings on the surface 0.29 eV (31%) too low and the 3 recombinations 0.28 eV (22%) too high. In rev-vdW-DF2, 29 differences between them of over 0.2 eV (0.87 on average) were 58% off, and 86% had the right sign. So rev-vdW-DF2 missed our pass mark (0.2 eV and 25%, with differences under 50% off and 85% right in sign). RPBE met it. Trends between faces are barely tested. No measured case had a halogen, a precursor or a large ligand, or was on Mo or a silicide.", "That check is of clean faces. Among spectators only two values were checked, water's binding among O on Ru and CO's barrier to burning among O on Rh (with 0.44 of a layer, against the measured 0.5), and the mean absolute error was 0.18 eV (20% of the mean size) in rev-vdW-DF2, 0.33 (37%) in r²SCAN+rVV10, 0.18 (21%) in optB88-vdW and 0.27 (30%) in RPBE. These are too few for a pass.", "A lower arrangement may exist. A fragment that is no step's reactant has seldom had such a start.", "Of 161 random states and tops on covered faces, a search twice as long from another seed found one lower by over 0.1 eV for 29 (18%), by 1.12 eV at most, and only a higher one for 25. It found one for 1 of the 2 that had none.", "In 14 random cases with no spin in the narrower cells, VASP's r²SCAN+rVV10 gave the saddles' heights over their two ends within 0.008 eV of this program's on average (1.0% of their mean size), and 0.04 eV at worst."], "outcome": "The top is a saddle that was converged on DFT's forces, with a negative curvature along its mode. DFT relaxations from its two sides gave the structures before and after it. Those could stop at 0.05 eV/Å, so either may be a shelf and no true minimum.", "top_above_the_reactants_eV": {"covered": {"rev-vdW-DF2": 0.36, "r²SCAN+rVV10": 0.38, "optB88-vdW": 0.46, "RPBE": 0.53, "range": "0.17 eV, 39% of their mean size (0.10 eV without RPBE)"}, "clean": {"rev-vdW-DF2": 0.5, "r²SCAN+rVV10": 0.52, "optB88-vdW": 0.58, "RPBE": 0.63}}, "top_above_the_free_molecule_eV": {"covered": {"rev-vdW-DF2": -1.0, "r²SCAN+rVV10": -1.13, "optB88-vdW": -0.96, "RPBE": 0.53, "range": "1.66 eV, 183% of their mean size (0.17 eV without RPBE)", "signs": "differ, but only by RPBE's"}, "clean": {"rev-vdW-DF2": -1.28, "r²SCAN+rVV10": -1.46, "optB88-vdW": -1.22, "RPBE": 0.02}}, "rise_of_the_top_from_the_clean_face_eV": {"rev-vdW-DF2": 0.28, "r²SCAN+rVV10": 0.33, "optB88-vdW": 0.26, "RPBE": 0.51, "range": "0.25 eV, 72% of their mean size (0.07 eV without RPBE)", "signs": "agree"}, "rates": {"about": "By transition-state theory, at kT/h over the highest in free energy of the top and the two sides, with no tunnelling, diffusion or count of equivalent paths. Where two fragments meet, a constant is per site, and is to be multiplied by both coverages. The adsorbate's atoms vibrate harmonically on a rigid slab, with imaginary modes and those under 50 cm⁻¹ raised to that, which understates the entropy of what is loosely bound. They leave out the layer's own vibrations and the entropy of its arrangements. The products apart have no energy here, so no rise to them is counted.", "°C": [200, 300, 400], "forward": {"rev-vdW-DF2_zero_point_change_to_the_top_eV": -0.16, "rev-vdW-DF2_prefactor_over_the_top_at_300_°C_per_s": "2.4e+12", "log10_rate_constant_per_s": {"rev-vdW-DF2": [10.2, 10.6, 10.9], "r²SCAN+rVV10": [10.0, 10.5, 10.8], "optB88-vdW": [9.1, 9.7, 10.2], "RPBE": [8.4, 9.2, 9.7], "range": [1.8, 1.4, 1.2], "range_without_RPBE": [1.1, 0.9, 0.7]}}, "from_the_gas": {"about": "Of an ideal gas that is trapped at every collision, and then either leaves or takes this step, on 15 sites a nm². It assumes a free way to where the path begins, which may be a ready hole in the layer, so the real chance may be orders of magnitude lower.", "collisions_per_site_and_s_at_10_Pa": [10000.0, 9500.0, 8700.0], "log10_chance_per_collision_if_the_way_in_is_free": {"rev-vdW-DF2": [0.0, 0.0, 0.0], "r²SCAN+rVV10": [0.0, 0.0, 0.0], "optB88-vdW": [0.0, 0.0, 0.0], "RPBE": [-10.1, -9.2, -8.6], "range": [10.1, 9.2, 8.6], "range_without_RPBE": [0.0, 0.0, 0.0]}}}, "in_rev-vdW-DF2": {"apart": {"(CH3)2NNH2*": "N to 1 Mo (×2)", "H*": "H to 3 Mo"}, "along_the_path": {"before": {"eV_against_the_top_on_the_structures_mesh": -0.41, "parting_C6–H7_Å": 1.11, "bonded": "N to 1 Mo (×2)"}, "top": {"eV_against_the_top_on_the_structures_mesh": 0.0, "parting_C6–H7_Å": 1.41, "bonded": "N to 1 Mo (×2); C to 1 Mo; H to 1 Mo"}, "after": {"eV_against_the_top_on_the_structures_mesh": -0.9, "parting_C6–H7_Å": 2.42, "bonded": "N to 1 Mo (×2); C to 1 Mo; H to 3 Mo"}}, "at_the_top": {"bonds_to_the_slab_Å": {"N5–Mo(s)": [2.35], "C6–Mo(s)": [2.43], "H7–Mo(s)": [1.85], "N10–Mo(s)": [2.31]}, "own_bonds_Å": {"C1–N5": 1.48, "N5–C6": 1.47, "N5–N10": 1.46}, "bader_charge_e": -0.34, "bader_charges_e": {"C1": 0.28, "N5": -0.69, "C6": 0.08, "N10": -0.72}, "work_function_eV": {"the_layer_alone": 3.73, "with_it": 3.27}, "wavenumbers_cm-1": "1064i 114 117 154 191 257 283 318 430 464 486 558 673 736 784 926 1002 1042 1082 1115 1140 1194 1276 1369 1386 1411 1430 1520 1664 2842 2887 2970 2991 3032 3161 3260", "to_the_nearest_spectators_Å": ["H8–H(l) 2.38", "H12–H(l) 2.38", "H2–H(l) 2.66"], "structure_Å": "C1 0.00 0.00 3.27; H2 -1.06 -0.28 3.16; H3 0.41 -0.38 4.23; H4 0.07 1.09 3.24; N5 0.77 -0.55 2.13; C6 2.20 -0.22 2.21; H7 2.78 -1.17 1.34; H8 2.30 0.87 2.30; H9 2.66 -0.68 3.11; N10 0.65 -2.00 2.09; H11 -0.34 -2.23 2.22; H12 1.20 -2.43 2.86; Mo(s) 0.09 0.02 -0.05; Mo(s) 2.86 -0.04 -0.12; Mo(s) 1.04 -2.61 -0.11; H(l) 2.90 3.17 2.48; H(l) 1.30 -4.80 2.69; H(l) -3.61 -0.65 2.50"}}, "notes": ["Some of the clean face's values are from a cell of another width."], "doubts": ["The barrier to getting through the layer from the gas has no estimate here, and may be what limits this step."], "run_times": ["a search for a fragment's layers with the learned potential PET-MAD (172 atoms): 2,164 s on 16 vCPUs (Intel Xeon).", "anneals by molecular dynamics, and relaxations with a learned potential, and not DFT (136 atoms): 90 s on one shared H100.", "relaxations with a learned potential, and not DFT (136 atoms): 2 s on one shared H100.", "rev-vdW-DF2 relaxation of a slab in our DFT code, 4 runs (136 atoms): 226 to 452 s each on 16 vCPUs (AMD EPYC).", "rev-vdW-DF2 single point on a slab in our DFT code, with a search for lower electronic states, 3 runs (136 to 148 atoms): 68 to 747 s each on 16 vCPUs (AMD EPYC).", "a search for a fragment's poses with the learned potential PET-MAD (112 atoms): 461 s on 16 vCPUs (AMD EPYC).", "a search for a step's saddles with the learned potential PET-MAD, 2 runs (112 to 148 atoms): 1,133 to 1,837 s each on 16 vCPUs (Intel Xeon).", "a search for a fragment's poses among spectators with the learned potential PET-MAD (148 atoms): 749 s on 16 vCPUs (Intel Xeon).", "rev-vdW-DF2 search for a saddle and its ends in our DFT code, with the learned potential PET-MAD choosing the steps (148 atoms): 1,906 s on 16 vCPUs (AMD EPYC).", "r²SCAN+rVV10 single point on a slab in our DFT code, with a search for lower electronic states, 2 runs (136 to 148 atoms): 278 to 485 s each on 16 vCPUs (AMD EPYC).", "optB88-vdW single point on a slab in our DFT code, with a search for lower electronic states, 2 runs (136 to 148 atoms): 110 to 112 s each on 16 vCPUs (AMD EPYC).", "RPBE single point on a slab in our DFT code, with a search for lower electronic states, 2 runs (136 to 148 atoms): 104 to 117 s each on 16 vCPUs (AMD EPYC).", "rev-vdW-DF2 force constants of an adsorbate by finite differences in our DFT code, 2 runs (148 atoms): 1,536 to 3,658 s each on 16 vCPUs (AMD EPYC, Intel Xeon)."]}